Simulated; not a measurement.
{"formula": "CeNi2Ge2", "space_group": "I4/mmm", "property": "band gap", "method": {"name": "HSE06, without phonons or spin–orbit coupling", "program": "dft", "known_error": "In our tests HSE06 closed several narrow gaps, of up to 0.3 eV, and an optical one of 0.75 eV. A zero can also be false where the real crystal has a lower symmetry."}, "notes": ["The remaining notes are on the crystal's structure and ground state.", "A real form can lie above another if it is made at high pressure or temperature. DFT can also misrank two forms, as r²SCAN puts rutile above anatase, and hcp Co above bcc.", "r²SCAN leaves the 4f electron of trivalent Ce at the Fermi level, which can make an insulator a metal. A partly filled 4f shell has several states in r²SCAN, and a calculation can end in one that is up to 0.1 eV per atom above the lowest.", "r²SCAN can give a metal moments that are too large, or that the real one lacks, and can choose the wrong order."], "caution": "Some of these results are doubtful; see the notes after them.", "structure": {"cell": {"a": 4.151, "c": 9.668}, "sites": [["Ce", "2a", 0, 0, 0], ["Ni", "4d", 0, 0.5, 0.25], ["Ge", "4e", 0, 0, 0.3668]], "relaxed_in": "r²SCAN", "starting_structure": "a calculated one from the Materials Project"}, "values": {"band_gap_eV": 0.0}, "measured": ["Measured: band gap 0 eV (a metal, no gap)."], "ground_state": {"method": "r²SCAN", "program": "dft", "energy_above_hull_meV_per_atom": 18, "band_gap_eV": 0.0, "magnetic_order": "antiferromagnetic"}, "notes_on_the_results": {"notes": ["HSE06's state is the lower of two that were found with the d or f orbitals filled differently, by 3 meV per atom.", "The remaining notes are on the crystal's structure and ground state.", "The crystal lies 18 meV per atom above another structure of this formula, one built by analogy with a form of CePt₂Ge₂, in space group P4/nmm."]}, "run_times": {"this_property": ["HSE06 single point with band energies, 2 runs (10 atoms, 147 k-points, bands at 8 k-points, spin-polarised): 8.1 to 11 min each on 16 vCPUs (AMD EPYC).", "PBEsol+U single point, 2 runs (10 atoms, 16 k-points, spin-polarised): 11 to 17 s each on 4 vCPUs (AMD EPYC).", "PBEsol+U search for the lowest filling of the orbitals (10 atoms, 16 k-points, spin-polarised, light settings): 49 s on 4 vCPUs (AMD EPYC).", "Together these used 5.3 vCPU-hours."]}}